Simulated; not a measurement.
{"material": "A free film of polar orthorhombic (Pca2₁) Hf0.5Zr0.5O2 with (111) faces, 8 layers of cations thick, at its crystal's own lattice, with 1 × (F⁻ added on the polarisation's positive face and O replaced by F on its negative one) in the cell", "series": ["A free film of polar orthorhombic (Pca2₁) Hf0.5Zr0.5O2 with (111) faces, at its crystal's own lattice, with 1 × (F⁻ added on the polarisation's positive face and O replaced by F on its negative one) in the cell. What changes is the thickness.", "A free film of polar orthorhombic (Pca2₁) Hf0.5Zr0.5O2 with (111) faces, 8 layers of cations thick, at its crystal's own lattice. What changes is what cancels the polarisation's bound charge.", "A free film of a compound in the phase polar orthorhombic (Pca2₁) with (111) faces, 8 layers of cations thick, at its crystal's own lattice, with 1 × (F⁻ added on the polarisation's positive face and O replaced by F on its negative one) in the cell. What changes is the compound."], "method": "Plane-wave PAW DFT in VASP 6.6.1, with static nuclei and a 600 eV cutoff, on a neutral periodic film of Zr16Hf16O63F2 with 14 Å of vacuum and a dipole correction. It was cut from the crystal's r²SCAN+rVV10 structure (indexed on a cell of 5.248, 5.039 and 5.061 Å at 90.0°, 90.2° and 90.0°), with a face of 7.142 × 7.275 Å at 60.9°. Hf and Zr fill alternate planes, which cross the film. Energies are on a 1×2 k-mesh that is shifted off Γ. Levels are on a 2×2 one with Γ, which can miss a band's edge, and so are HSE06's energies, as differences from r²SCAN+rVV10's. One-shot HSE06 is HSE06's energy and levels on r²SCAN+rVV10's orbitals, without self-consistency. There is no vibrational energy, substrate or electrode. The learned potential PET-MAD, with an electrostatic term of ours, relaxed 768 arrangements of a face on 1 cut of the crystal, with the inside held, and then 33 whole films. It also relaxed 1 start made from the forms that like films take at another thickness or strain, in a smaller cell or in a like compound, or from its own with Hf and Zr exchanged. With steps from PET-MAD, r²SCAN+rVV10 relaxed 2 structures, and this is the lowest that keeps the phase. The others ended +0.25 eV from it. No larger cell was searched, and no other phase unless this film or a like one fell into it. Every atom was free, with no symmetry. The other functionals' values are single points on that structure and on its crystal's. By our own marks, a film keeps its phase if at most a twentieth of its middle layers' bonds break, as few are new, and as vectors they lie within 0.35 Å of the crystal's on average. A bond that moves by over 1.2 Å counts as broken.", "known_errors": ["We have no measured energy for this sort of ending.", "The crystals' ionisation energies in HSE06, one-shot or self-consistent, against 9 from photoemission on oxides and GaN: 7% off on average (our mark is 10%), and 3 are too large in size; the changes between them are 71% off (mark 50%), and 24 of 27 go the right way. This missed our marks.", "A search with twice the effort, from another seed, found a lower form, by over 0.02 J/m², in 3 of 34 films with an ending or moved ions that keep their phase. The largest gain was 0.09 J/m², or 8% of their mean surface energy.", "The records give the forms so found, but a film with no such start may have missed as much.", "In PBEsol, Quantum ESPRESSO's energies for each area differ from VASP's by 1.1% on average, in 82 of our bare films.", "On average over the 306 of our bare Hf0.5Zr0.5O2 films that had both, one-shot HSE06 differs from self-consistent HSE06 by 0.2% in the energy for each area, +0.05 eV (+0.6%) in the ionisation energy and +0.13 eV (+2.4%) in the gap."], "thickness_at_the_crystal's_density_nm": 2.36, "r²SCAN+rVV10_phase": "Of the 137 bonds that its middle has as cut, it has broken 0, and it has made 0 new. As vectors they lie 0.02 Å from the crystal's. The coordination there is 6.8. So it keeps its phase.", "energies": {"about": "The film's energy over that of its crystal and the gases, for the area of its two faces, so it's their mean. The cell takes up 2 HF and gives off 1 H2O, as free molecules at 0 K.", "surface_energy_J_per_m2": {"r²SCAN+rVV10": 1.058, "r²SCAN": 0.831, "PBEsol": 0.811, "LDA": 0.997, "one-shot HSE06": 0.766, "spread_as_percent_of_the_main_value": 28}, "the_compound's_usual_phase": "monoclinic (P2₁/c)", "the_film's_energy_over_that_phase's_crystal_and_the_gases_meV_per_cation": {"r²SCAN+rVV10": 226.0, "r²SCAN": 201.7, "PBEsol": 198.7, "LDA": 219.9, "one-shot HSE06": 201.7}, "its_own_crystal's_part_of_that_meV_per_cation": {"r²SCAN+rVV10": 38.7, "r²SCAN": 54.6, "PBEsol": 55.2, "LDA": 43.3, "one-shot HSE06": 66.1}, "energy_of_the_change_from_the_bare_film_eV": {"for": "each pair of charges", "r²SCAN+rVV10": -3.957, "r²SCAN": -3.791, "PBEsol": -3.56, "LDA": -3.89, "one-shot HSE06": -3.444, "methods_agree_on_the_sign": "yes"}}, "r²SCAN+rVV10_stress": {"about": "The film's stress beyond its crystal's, as the mean of its two faces. It's positive where a face would shrink, and x is along the cell's first axis.", "surface_stress_N_per_m": {"xx": 4.72, "yy": 3.19, "xy": 0.18}}, "r²SCAN+rVV10_polarisation": {"the_crystal's_bound_charge_by_formal_charges": "0.87 e on each face of the cell (31 μC/cm²), positive on the bottom", "opposite_charge_of_the_moved_ions_e": 1, "cations'_mean_shift_against_the_anions_along_x_y_and_the_normal_A": {"in_the_crystal": [0.204, -0.127, -0.16], "in_the_film's_middle": [0.205, -0.13, -0.178]}, "about_that_shift": "The film's is the crystal's, plus the mean change in each middle cation's offset from the centre of the 8 anions that are its nearest in the unstrained crystal.", "that_shift_in_the_middle_along_the_crystal's_as_percent_of_it": 104}, "levels_eV": {"the_top's_vacuum_over_the_bottom's": {"r²SCAN+rVV10": -0.71, "r²SCAN": -0.71, "PBEsol": -0.63, "LDA": -0.6}, "about_the_edges": "Against the vacuum beside each face. The film's own edges are its last filled and first empty levels, wherever in the film they lie. The crystal's edges are those of the bulk, placed by the mean potential at the middle layers' cations, so they leave out surface states and confinement.", "the_film's_own_edges": {"r²SCAN+rVV10": {"top": {"ionisation_energy": 6.69, "electron_affinity": 2.63}, "bottom": {"ionisation_energy": 7.41, "electron_affinity": 3.34}, "gap": 4.07}, "one-shot HSE06": {"top": {"ionisation_energy": 7.45, "electron_affinity": 2.15}, "bottom": {"ionisation_energy": 8.16, "electron_affinity": 2.86}, "gap": 5.31}}, "the_crystal's_edges": {"r²SCAN+rVV10": {"top": {"ionisation_energy": 7.06, "electron_affinity": 2.51}, "bottom": {"ionisation_energy": 7.77, "electron_affinity": 3.22}, "gap": 4.55}, "one-shot HSE06": {"top": {"ionisation_energy": 7.81, "electron_affinity": 2.03}, "bottom": {"ionisation_energy": 8.52, "electron_affinity": 2.74}, "gap": 5.78}}, "change_in_the_crystal's_ionisation_energy_from_the_bare_film_as_the_faces'_mean": {"r²SCAN+rVV10": 0.11, "one-shot HSE06": 0.11, "methods_agree_on_the_sign": "yes"}}, "r²SCAN+rVV10_structure": {"about": "Coordinations are Hoppe's effective ones, with their weighted bond lengths. An anion's charge is Bader's, with its hydrogens'. A face's anions are those down to 1.2 Å under its outer layer of cations.", "space_group_within_0.05_A": "P1", "its_cut_leaves_two_like_faces": false, "the_crystal": {"coordination": 6.8, "bond_A": 2.139, "bader_charge_e": 2.67, "anions": ["4 O on 3 cations at 2.11 Å, -1.33 e", "4 O on 4 cations at 2.18 Å, -1.35 e"]}, "layers_of_cations_from_the_top": {"coordination": [5.9, 6.8, 6.8, 6.8, 6.8, 6.8, 6.7, 5.8], "bond_A": [2.115, 2.139, 2.139, 2.139, 2.139, 2.14, 2.139, 2.123], "bader_charge_e": [2.66, 2.68, 2.67, 2.67, 2.67, 2.67, 2.67, 2.66]}, "spacings_between_them_A": [2.937, 2.952, 2.947, 2.947, 2.946, 2.943, 2.954], "their_changes_from_the_crystal's_percent": [-0.4, 0.1, -0.1, -0.1, -0.1, -0.2, 0.2], "each_face's_anions_and_any_foreign_ones_inside": {"top": ["1 F on 2 cations at 2.17 Å, -0.78 e", "1 O on 2 cations at 1.99 Å, -1.26 e", "4 O on 3 cations at 2.15 Å, -1.33 e", "2 O on 4 cations at 2.18 Å, -1.33 e"], "bottom": ["1 F on 1 cation at 1.97 Å, -0.74 e", "1 O on 2 cations at 2.00 Å, -1.24 e", "4 O on 3 cations at 2.17 Å, -1.33 e", "2 O on 4 cations at 2.18 Å, -1.35 e"]}, "cell_A": [[7.142, 0.0, 0.0], [3.541, 6.355, 0.0], [0.0, 0.0, 37.3]], "fractional_positions": {"F": "0.2725 0.2246 0.8123; 0.4839 0.7248 0.1877", "O": "0.7610 0.9212 0.8038; 0.3303 0.8199 0.7989; 0.8235 0.2861 0.7972; 0.1633 0.5956 0.7850; 0.6941 0.6372 0.7648; 0.1540 0.1365 0.7550; 0.5297 0.2269 0.7542; 0.9526 0.9089 0.7332; 0.4213 0.6060 0.7254; 0.0087 0.4977 0.7222; 0.4998 0.9452 0.7190; 0.8220 0.2934 0.7045; 0.3539 0.3146 0.6856; 0.8170 0.8142 0.6773; 0.2001 0.9037 0.6744; 0.6064 0.5917 0.6538; 0.0748 0.2968 0.6466; 0.6706 0.1793 0.6438; 0.1583 0.6296 0.6395; 0.4814 0.9761 0.6258; 0.0151 0.9964 0.6066; 0.4755 0.4938 0.5977; 0.8539 0.5914 0.5953; 0.2643 0.2733 0.5751; 0.7333 0.9818 0.5678; 0.3317 0.8611 0.5646; 0.8184 0.3126 0.5605; 0.1410 0.6593 0.5468; 0.6747 0.6801 0.5274; 0.1353 0.1765 0.5187; 0.5129 0.2744 0.5163; 0.9228 0.9564 0.4962; 0.3930 0.6647 0.4887; 0.9915 0.5438 0.4857; 0.4776 0.9959 0.4813; 0.8003 0.3423 0.4679; 0.3341 0.3633 0.4483; 0.7951 0.8592 0.4398; 0.1716 0.9575 0.4373; 0.5827 0.6393 0.4172; 0.0516 0.3488 0.4096; 0.6512 0.2267 0.4067; 0.1370 0.6786 0.4024; 0.4590 0.0258 0.3893; 0.9938 0.0465 0.3696; 0.4548 0.5415 0.3608; 0.8279 0.6424 0.3580; 0.2419 0.3211 0.3379; 0.7085 0.0344 0.3313; 0.3134 0.9096 0.3280; 0.7970 0.3623 0.3231; 0.1168 0.7091 0.3120; 0.6541 0.7291 0.2892; 0.1125 0.2248 0.2814; 0.4902 0.3245 0.2785; 0.8899 0.0063 0.2611; 0.3513 0.7300 0.2545; 0.9780 0.5887 0.2482; 0.4507 0.0475 0.2446; 0.7679 0.4023 0.2266; 0.3147 0.4033 0.2074; 0.7764 0.9048 0.2033; 0.0959 0.0401 0.2024", "Hf": "0.0053 0.9521 0.7841; 0.0092 0.4246 0.7775; 0.6867 0.6283 0.7040; 0.6716 0.1172 0.7026; 0.3478 0.3078 0.6254; 0.3357 0.7958 0.6221; 0.0072 0.9912 0.5464; 0.9949 0.4793 0.5435; 0.6671 0.6742 0.4675; 0.6543 0.1624 0.4644; 0.3267 0.3568 0.3884; 0.3143 0.8448 0.3855; 0.9865 0.0387 0.3099; 0.9728 0.5302 0.3061; 0.6457 0.7310 0.2301; 0.6305 0.2077 0.2276", "Zr": "0.4986 0.9694 0.7780; 0.4945 0.4993 0.7776; 0.1670 0.1652 0.6992; 0.1542 0.6582 0.6963; 0.8237 0.8522 0.6203; 0.8144 0.3398 0.6177; 0.4846 0.5342 0.5411; 0.4737 0.0237 0.5385; 0.1438 0.2176 0.4621; 0.1332 0.7064 0.4596; 0.8038 0.8996 0.3833; 0.7923 0.3898 0.3804; 0.4606 0.5847 0.3041; 0.4535 0.0721 0.3019; 0.1260 0.2673 0.2267; 0.1116 0.7741 0.2209"}}, "notes_on_the_results": {"doubts": ["A triplet of the film was tried, and didn't converge."]}, "run_times": ["a crystal's r²SCAN+rVV10 relaxation in VASP, with steps from PET-MAD, 2 runs (12 atoms): 255 to 281 s each on 16 vCPUs (AMD EPYC, Intel Xeon).", "a search of the faces with the learned potential PET-MAD, 5 runs (96 to 97 atoms): 267 to 506 s each on 16 vCPUs (AMD EPYC, Intel Xeon).", "a film's r²SCAN+rVV10 relaxation in VASP, with steps from PET-MAD, 10 runs (96 to 97 atoms): 574 to 3,598 s each on 32 vCPUs (AMD EPYC, Intel Xeon).", "relaxations with the learned potential PET-MAD, 3 runs (96 to 97 atoms): 51 to 64 s each on 8 vCPUs (AMD EPYC, Intel Xeon).", "a film's single points in VASP, in r²SCAN+rVV10, r²SCAN, PBEsol and the LDA, with Bader's charges by critic2, 2 runs (96 to 97 atoms): 1,622 to 2,905 s each on 32 vCPUs (AMD EPYC).", "a film's single point in VASP, as a triplet, with no result: 16,203 s on 32 vCPUs (Intel Xeon).", "a film's one-shot HSE06 single point in VASP, after one in r²SCAN+rVV10, 2 runs (96 to 97 atoms): 2,273 to 5,059 s each on 32 vCPUs (Intel Xeon).", "a crystal's single points in VASP, in r²SCAN+rVV10, r²SCAN, PBEsol and the LDA, with Bader's charges by critic2 (12 atoms): 248 s on 8 vCPUs (AMD EPYC).", "a crystal's one-shot HSE06 single point in VASP, after one in r²SCAN+rVV10, 3 runs (12 atoms): 174 to 248 s each on 8 vCPUs (AMD EPYC).", "a crystal's single points in VASP, in r²SCAN+rVV10, r²SCAN, PBEsol and the LDA, with Bader's charges by critic2, 2 runs (12 atoms): 169 to 322 s each on 16 vCPUs (AMD EPYC).", "a molecule's r²SCAN+rVV10 relaxation in VASP, and its single points in the other functionals, 2 runs (2 to 3 atoms): 457 to 496 s each on 16 vCPUs (AMD EPYC)."]}